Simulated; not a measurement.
{"material": "Hg₀.₅Mg₀.₅Te/InSb on InSb(110)", "family": "junctions between semiconductors of different families", "design": {"substrate": "InSb", "face": "110", "first": "Hg0.5Mg0.5Te", "second": "InSb"}, "junction": "Hg₀.₅Mg₀.₅Te/InSb on InSb(110)", "substrate": "InSb", "face": "110", "method": "VASP. Each layer is strained to the substrate's lattice and relaxed in r²SCAN+rVV10. Its band edges are HSE06's, plus the shift that spin–orbit coupling gives the valence edge in r²SCAN. A superlattice of the two, relaxed in r²SCAN, lines them up. An alloy's conduction edge is the centre of its lowest unfolded valley. Its valence edge comes from the centre of its cell's three top levels, split again by the standard three-band formula, with its parents' calculated splitting under this strain and the cell's own strength of spin–orbit coupling.", "check_against_measurements": {"summary": "Against 14 measured junctions between families, the barrier for holes missed by 0.38 eV on average and by up to 0.75. Ten have germanium or its tin alloy as one side, six of them from one laboratory, and all ten steps came out too large in size. Only two join a III–V to a II–VI, and both came out about 0.2 eV too small. The other two, with silicon and copper chloride, came out 0.6 eV too small, and silicon-rich layers were left out of these rules after that was seen. Ten were measured on (001), where the offset depends on the interface's make-up, and all were calculated on (110). Barriers for electrons missed by 0.34 on average, their changes were no better than predicting none, and the gaps weren't scored.", "properties": {"barrier for holes": {"bar": "missed, with values 0.38 eV off on average against a bar of 0.34, though its error in a change is 0.17 where predicting no change has 0.49", "least_change_taken_as_resolved": "0.65 eV"}}, "failed": {"barrier for electrons": "an error in a change of 0.34 eV, against a bar of 0.17 and 0.33 for predicting no change"}}, "limits": "The atoms are at rest and the interfaces abrupt. Each layer is taken as coherent and uniform, whether or not it could be grown so. This method's gaps are mostly too small, by up to about 0.3 eV in cubic III–V compounds, 0.5 in cubic II–VI ones and 0.9 in ZnO, so it can close a narrow gap that is really open. Real interfaces between families mix and dope each other, which is left out. Against the centre of the top levels in cells of 256 atoms, in r²SCAN without spin–orbit coupling, an alloy's valence edge was mostly within 0.04 eV, but up to 0.12 too low in alloys of very unlike anions, whose highest, partly localised level lay up to 0.18 above it. The small cell also mixes the valleys, so the conduction edge can lie 0.3 eV above the cell's lowest level, and is then uncertain by about 0.1.", "definition": "A barrier is the step in energy that a carrier meets in passing from the first layer into the second, as the mean of the superlattice's two interfaces. For electrons it is the second layer's conduction edge less the first's, and for holes the first layer's valence edge less the second's.", "barriers_eV": {"HSE06": {"electrons": -0.355, "holes": -0.714}, "HSE06 with spin–orbit coupling": {"electrons": -0.355, "holes": -0.723}}, "alignment_as_calculated": "of type I, with both carriers in the second layer, though its smaller barrier is near enough to zero for the method's error to change the type", "first_layer": {"material": "Hg0.5Mg0.5Te", "cell": "one special quasirandom structure of 32 atoms", "unstrained_a_by_Vegards_law_A": 6.495, "mean_strain_in_plane_percent": 0.49, "strain_along_growth_axis_percent": -0.57, "mean_tensile_stress_in_plane_GPa": 0.3, "mean_bond_lengths_A": {"Hg–Te": 2.839, "Mg–Te": 2.794}, "band_gap_eV": {"HSE06": 1.377, "HSE06 with spin–orbit coupling": 1.155}, "HSE06_valleys_above_conduction_edge_eV": {"Γ": [0.0], "L": [0.89, 0.89, 0.96, 0.96], "X": [1.55, 1.55, 1.63], "Δ": [1.61, 1.62, 1.65]}, "splitting_of_top_two_valence_bands_from_its_parents_under_this_strain_eV": 0.03, "small_cells_own_highest_level_above_the_valence_edge_eV": 0.024, "structure_before_relaxing": {"cell_A": [[9.231, 0.0, 0.0], [0.0, 13.054, 0.0], [0.0, 0.0, 9.158]], "symbols": ["Hg", "Te", "Hg", "Te", "Mg", "Te", "Hg", "Te", "Hg", "Te", "Hg", "Te", "Hg", "Te", "Mg", "Te", "Mg", "Te", "Hg", "Te", "Mg", "Te", "Mg", "Te", "Hg", "Te", "Mg", "Te", "Mg", "Te", "Mg", "Te"], "positions_A": [[0.0, 0.0, 1.145], [0.0, 1.632, 3.434], [2.308, 3.264, 3.434], [2.308, 4.895, 1.145], [0.0, 0.0, 5.724], [0.0, 1.632, 8.013], [2.308, 3.264, 8.013], [2.308, 4.895, 5.724], [0.0, 6.527, 1.145], [0.0, 8.159, 3.434], [2.308, 9.79, 3.434], [2.308, 11.422, 1.145], [0.0, 6.527, 5.724], [0.0, 8.159, 8.013], [2.308, 9.79, 8.013], [2.308, 11.422, 5.724], [4.615, 0.0, 1.145], [4.615, 1.632, 3.434], [6.923, 3.264, 3.434], [6.923, 4.895, 1.145], [4.615, 0.0, 5.724], [4.615, 1.632, 8.013], [6.923, 3.264, 8.013], [6.923, 4.895, 5.724], [4.615, 6.527, 1.145], [4.615, 8.159, 3.434], [6.923, 9.79, 3.434], [6.923, 11.422, 1.145], [4.615, 6.527, 5.724], [4.615, 8.159, 8.013], [6.923, 9.79, 8.013], [6.923, 11.422, 5.724]]}, "structure_after_relaxing": {"cell_A": [[9.231, 0.0, 0.0], [0.0, 13.054, 0.0], [0.0, 0.0, 9.133]], "symbols": ["Hg", "Te", "Hg", "Te", "Mg", "Te", "Hg", "Te", "Hg", "Te", "Hg", "Te", "Hg", "Te", "Mg", "Te", "Mg", "Te", "Hg", "Te", "Mg", "Te", "Mg", "Te", "Hg", "Te", "Mg", "Te", "Mg", "Te", "Mg", "Te"], "positions_A": [[-0.01, -0.015, 1.122], [-0.004, 1.597, 3.452], [2.302, 3.241, 3.426], [2.312, 4.902, 1.139], [-0.004, -0.055, 5.711], [-0.029, 1.633, 7.942], [2.316, 3.236, 7.982], [2.323, 4.925, 5.704], [0.0, 6.532, 1.148], [-0.021, 8.208, 3.429], [2.329, 9.798, 3.433], [2.336, 11.429, 1.108], [-0.012, 6.531, 5.712], [-0.005, 8.223, 7.997], [2.309, 9.776, 7.99], [2.316, 11.456, 5.755], [4.615, -0.003, 1.136], [4.611, 1.582, 3.426], [6.92, 3.248, 3.438], [6.928, 4.879, 1.124], [4.616, -0.009, 5.712], [4.658, 1.609, 7.991], [6.923, 3.251, 7.99], [6.89, 4.903, 5.744], [4.625, 6.541, 1.135], [4.662, 8.173, 3.457], [6.923, 9.83, 3.426], [6.878, 11.403, 1.132], [4.615, 6.523, 5.709], [4.614, 8.195, 7.947], [6.916, 9.787, 7.989], [6.914, 11.429, 5.715]]}}, "second_layer": {"material": "InSb", "cell": "four atoms", "unstrained_a_by_Vegards_law_A": 6.527, "mean_strain_in_plane_percent": 0.0, "strain_along_growth_axis_percent": 0.0, "mean_tensile_stress_in_plane_GPa": 0.0, "mean_bond_lengths_A": {"In–Sb": 2.826}, "band_gap_eV": {"HSE06": 0.308, "HSE06 with spin–orbit coupling": 0.077}, "HSE06_valleys_above_conduction_edge_eV": {"Γ": [-0.0], "L": [0.74, 0.74, 0.74, 0.74], "Δ": [1.42, 1.42, 1.42], "X": [1.55, 1.55, 1.55]}, "r2SCAN_splitting_of_top_two_valence_bands_eV": 0.0, "structure_before_relaxing": {"cell_A": [[4.615, 0.0, 0.0], [0.0, 6.527, 0.0], [0.0, 0.0, 4.615]], "symbols": ["In", "Sb", "In", "Sb"], "positions_A": [[0.0, 0.0, 1.154], [0.0, 1.632, 3.461], [2.308, 3.264, 3.461], [2.308, 4.895, 1.154]]}, "structure_after_relaxing": {"cell_A": [[4.615, 0.0, 0.0], [0.0, 6.527, 0.0], [0.0, 0.0, 4.615]], "symbols": ["In", "Sb", "In", "Sb"], "positions_A": [[0.0, 0.0, 1.154], [0.0, 1.632, 3.461], [2.308, 3.264, 3.461], [2.308, 4.895, 1.154]]}}, "superlattice_before_relaxing": {"cell_A": [[9.231, 0.0, 0.0], [0.0, 13.054, 0.0], [0.0, 0.0, 36.726]], "symbols": ["Hg", "Te", "Hg", "Te", "Mg", "Te", "Hg", "Te", "Hg", "Te", "Hg", "Te", "Hg", "Te", "Mg", "Te", "Mg", "Te", "Hg", "Te", "Mg", "Te", "Mg", "Te", "Hg", "Te", "Mg", "Te", "Mg", "Te", "Mg", "Te", "Hg", "Te", "Hg", "Te", "Mg", "Te", "Hg", "Te", "Hg", "Te", "Hg", "Te", "Hg", "Te", "Mg", "Te", "Mg", "Te", "Hg", "Te", "Mg", "Te", "Mg", "Te", "Hg", "Te", "Mg", "Te", "Mg", "Te", "Mg", "Te", "In", "Sb", "In", "Sb", "In", "Sb", "In", "Sb", "In", "Sb", "In", "Sb", "In", "Sb", "In", "Sb", "In", "Sb", "In", "Sb", "In", "Sb", "In", "Sb", "In", "Sb", "In", "Sb", "In", "Sb", "In", "Sb", "In", "Sb", "In", "Sb", "In", "Sb", "In", "Sb", "In", "Sb", "In", "Sb", "In", "Sb", "In", "Sb", "In", "Sb", "In", "Sb", "In", "Sb", "In", "Sb", "In", "Sb", "In", "Sb", "In", "Sb", "In", "Sb"], "positions_A": [[9.221, 13.039, 1.122], [9.226, 1.597, 3.452], [2.302, 3.241, 3.426], [2.312, 4.902, 1.139], [9.227, 12.999, 5.711], [9.202, 1.633, 7.942], [2.316, 3.236, 7.982], [2.323, 4.925, 5.704], [0.0, 6.532, 1.148], [9.209, 8.208, 3.429], [2.329, 9.798, 3.433], [2.336, 11.429, 1.108], [9.219, 6.531, 5.712], [9.226, 8.223, 7.997], [2.309, 9.776, 7.99], [2.316, 11.456, 5.755], [4.615, 13.051, 1.136], [4.611, 1.582, 3.426], [6.92, 3.248, 3.438], [6.928, 4.879, 1.124], [4.616, 13.045, 5.712], [4.658, 1.609, 7.991], [6.923, 3.251, 7.99], [6.89, 4.903, 5.744], [4.625, 6.541, 1.135], [4.662, 8.173, 3.457], [6.923, 9.83, 3.426], [6.878, 11.403, 1.132], [4.615, 6.523, 5.709], [4.614, 8.195, 7.947], [6.916, 9.787, 7.989], [6.914, 11.429, 5.715], [9.221, 13.039, 10.255], [9.226, 1.597, 12.585], [2.302, 3.241, 12.559], [2.312, 4.902, 10.272], [9.227, 12.999, 14.844], [9.202, 1.633, 17.075], [2.316, 3.236, 17.115], [2.323, 4.925, 14.836], [0.0, 6.532, 10.281], [9.209, 8.208, 12.561], [2.329, 9.798, 12.566], [2.336, 11.429, 10.241], [9.219, 6.531, 14.845], [9.226, 8.223, 17.13], [2.309, 9.776, 17.123], [2.316, 11.456, 14.888], [4.615, 13.051, 10.269], [4.611, 1.582, 12.558], [6.92, 3.248, 12.571], [6.928, 4.879, 10.257], [4.616, 13.045, 14.844], [4.658, 1.609, 17.123], [6.923, 3.251, 17.123], [6.89, 4.903, 14.877], [4.625, 6.541, 10.268], [4.662, 8.173, 12.59], [6.923, 9.83, 12.559], [6.878, 11.403, 10.264], [4.615, 6.523, 14.842], [4.614, 8.195, 17.079], [6.916, 9.787, 17.121], [6.914, 11.429, 14.848], [0.0, 0.0, 19.419], [0.0, 1.632, 21.727], [2.308, 3.264, 21.727], [2.308, 4.895, 19.419], [0.0, 0.0, 24.034], [0.0, 1.632, 26.342], [2.308, 3.264, 26.342], [2.308, 4.895, 24.034], [0.0, 0.0, 28.65], [0.0, 1.632, 30.957], [2.308, 3.264, 30.957], [2.308, 4.895, 28.65], [0.0, 0.0, 33.265], [0.0, 1.632, 35.573], [2.308, 3.264, 35.573], [2.308, 4.895, 33.265], [0.0, 6.527, 19.419], [0.0, 8.159, 21.727], [2.308, 9.79, 21.727], [2.308, 11.422, 19.419], [0.0, 6.527, 24.034], [0.0, 8.159, 26.342], [2.308, 9.79, 26.342], [2.308, 11.422, 24.034], [0.0, 6.527, 28.65], [0.0, 8.159, 30.957], [2.308, 9.79, 30.957], [2.308, 11.422, 28.65], [0.0, 6.527, 33.265], [0.0, 8.159, 35.573], [2.308, 9.79, 35.573], [2.308, 11.422, 33.265], [4.615, 0.0, 19.419], [4.615, 1.632, 21.727], [6.923, 3.264, 21.727], [6.923, 4.895, 19.419], [4.615, 0.0, 24.034], [4.615, 1.632, 26.342], [6.923, 3.264, 26.342], [6.923, 4.895, 24.034], [4.615, 0.0, 28.65], [4.615, 1.632, 30.957], [6.923, 3.264, 30.957], [6.923, 4.895, 28.65], [4.615, 0.0, 33.265], [4.615, 1.632, 35.573], [6.923, 3.264, 35.573], [6.923, 4.895, 33.265], [4.615, 6.527, 19.419], [4.615, 8.159, 21.727], [6.923, 9.79, 21.727], [6.923, 11.422, 19.419], [4.615, 6.527, 24.034], [4.615, 8.159, 26.342], [6.923, 9.79, 26.342], [6.923, 11.422, 24.034], [4.615, 6.527, 28.65], [4.615, 8.159, 30.957], [6.923, 9.79, 30.957], [6.923, 11.422, 28.65], [4.615, 6.527, 33.265], [4.615, 8.159, 35.573], [6.923, 9.79, 35.573], [6.923, 11.422, 33.265]]}, "superlattice_after_relaxing": {"cell_A": [[9.231, 0.0, 0.0], [0.0, 13.054, 0.0], [0.0, 0.0, 36.726]], "symbols": ["Hg", "Te", "Hg", "Te", "Mg", "Te", "Hg", "Te", "Hg", "Te", "Hg", "Te", "Hg", "Te", "Mg", "Te", "Mg", "Te", "Hg", "Te", "Mg", "Te", "Mg", "Te", "Hg", "Te", "Mg", "Te", "Mg", "Te", "Mg", "Te", "Hg", "Te", "Hg", "Te", "Mg", "Te", "Hg", "Te", "Hg", "Te", "Hg", "Te", "Hg", "Te", "Mg", "Te", "Mg", "Te", "Hg", "Te", "Mg", "Te", "Mg", "Te", "Hg", "Te", "Mg", "Te", "Mg", "Te", "Mg", "Te", "In", "Sb", "In", "Sb", "In", "Sb", "In", "Sb", "In", "Sb", "In", "Sb", "In", "Sb", "In", "Sb", "In", "Sb", "In", "Sb", "In", "Sb", "In", "Sb", "In", "Sb", "In", "Sb", "In", "Sb", "In", "Sb", "In", "Sb", "In", "Sb", "In", "Sb", "In", "Sb", "In", "Sb", "In", "Sb", "In", "Sb", "In", "Sb", "In", "Sb", "In", "Sb", "In", "Sb", "In", "Sb", "In", "Sb", "In", "Sb", "In", "Sb", "In", "Sb"], "positions_A": [[9.227, 13.155, 0.978], [9.228, 1.481, 3.489], [2.292, 3.127, 3.437], [2.312, 4.858, 1.176], [9.23, 12.905, 5.748], [9.202, 1.542, 7.964], [2.317, 3.154, 7.972], [2.329, 4.842, 5.7], [0.001, 6.565, 0.976], [9.202, 8.08, 3.422], [2.322, 9.653, 3.474], [2.3, 11.387, 1.181], [9.214, 6.443, 5.725], [9.222, 8.145, 8.007], [2.315, 9.68, 7.992], [2.319, 11.364, 5.77], [4.624, 12.954, 1.185], [4.611, 1.473, 3.475], [6.929, 3.128, 3.46], [6.924, 4.844, 1.185], [4.627, 12.935, 5.759], [4.661, 1.519, 8.012], [6.923, 3.153, 7.99], [6.884, 4.81, 5.758], [4.623, 6.58, 1.007], [4.667, 8.061, 3.475], [6.927, 9.694, 3.456], [6.93, 11.364, 1.196], [4.62, 6.437, 5.729], [4.615, 8.105, 7.962], [6.906, 9.702, 7.985], [6.922, 11.332, 5.716], [9.219, 12.94, 10.271], [9.227, 1.498, 12.605], [2.307, 3.143, 12.56], [2.308, 4.809, 10.277], [9.233, 12.924, 14.871], [9.24, 1.571, 17.097], [2.311, 3.336, 17.317], [2.333, 4.811, 14.847], [-0.001, 6.45, 10.286], [9.203, 8.121, 12.579], [2.326, 9.711, 12.546], [2.345, 11.342, 10.231], [9.234, 6.401, 14.833], [9.225, 8.141, 17.135], [2.318, 9.71, 17.108], [2.313, 11.365, 14.875], [4.62, 12.966, 10.281], [4.611, 1.473, 12.582], [6.915, 3.145, 12.549], [6.929, 4.785, 10.249], [4.617, 12.94, 14.871], [4.619, 1.573, 17.106], [6.933, 3.15, 17.099], [6.882, 4.804, 14.86], [4.624, 6.445, 10.278], [4.66, 8.082, 12.606], [6.915, 9.73, 12.547], [6.871, 11.307, 10.263], [4.606, 6.416, 14.833], [4.617, 8.102, 17.088], [6.91, 9.727, 17.084], [6.921, 11.349, 14.82], [-0.004, -0.03, 19.493], [-0.012, 1.724, 21.704], [2.307, 3.337, 21.748], [2.305, 4.999, 19.475], [-0.0, 0.094, 24.012], [0.0, 1.725, 26.325], [2.308, 3.356, 26.354], [2.307, 4.984, 24.046], [-0.002, 0.095, 28.631], [-0.002, 1.729, 30.937], [2.307, 3.36, 30.965], [2.306, 4.993, 28.658], [-0.001, 0.099, 33.244], [-0.003, 1.738, 35.529], [2.361, 3.281, 35.529], [2.31, 4.988, 33.279], [-0.055, 6.544, 19.526], [-0.004, 8.279, 21.741], [2.308, 9.918, 21.684], [2.31, 11.431, 19.321], [-0.001, 6.619, 24.026], [0.0, 8.255, 26.332], [2.308, 9.887, 26.333], [2.308, 11.514, 24.022], [-0.002, 6.624, 28.637], [-0.002, 8.253, 30.946], [2.306, 9.889, 30.959], [2.305, 11.516, 28.646], [-0.002, 6.617, 33.248], [0.001, 8.242, 35.544], [2.311, 9.845, 35.512], [2.318, 11.54, 33.256], [4.621, -0.027, 19.503], [4.628, 1.728, 21.713], [6.925, 3.387, 21.695], [6.927, 4.881, 19.311], [4.615, 0.097, 24.02], [4.614, 1.723, 26.337], [6.922, 3.355, 26.339], [6.923, 4.983, 24.028], [4.615, 0.093, 28.647], [4.614, 1.729, 30.954], [6.92, 3.362, 30.961], [6.923, 4.99, 28.648], [4.613, 0.149, 33.294], [4.612, 1.614, 35.689], [6.864, 3.279, 35.528], [6.916, 4.99, 33.278], [4.671, 6.534, 19.517], [4.62, 8.277, 21.727], [6.923, 9.923, 21.698], [6.922, 11.419, 19.322], [4.616, 6.618, 24.015], [4.614, 8.252, 26.324], [6.921, 9.885, 26.337], [6.922, 11.518, 24.032], [4.615, 6.622, 28.63], [4.614, 8.257, 30.935], [6.921, 9.888, 30.964], [6.923, 11.514, 28.65], [4.612, 6.625, 33.236], [4.612, 8.228, 35.55], [6.917, 9.839, 35.508], [6.909, 11.541, 33.261]]}, "run_times": ["r²SCAN+rVV10 relaxation of a strained layer in VASP, 2 runs (4 to 32 atoms): 134 to 5,148 s each on 16 vCPUs (AMD EPYC).", "r²SCAN and HSE06 levels of a strained layer in VASP, 2 runs (4 to 32 atoms): 279 to 2,592 s each on 16 vCPUs (AMD EPYC).", "r²SCAN levels of a strained layer, without and with spin–orbit coupling, in VASP, 2 runs (4 to 32 atoms): 91 to 1,061 s each on 16 vCPUs (AMD EPYC, Intel Xeon).", "r²SCAN relaxation of the superlattice in VASP (128 atoms): 5,458 s on 60 vCPUs (AMD EPYC)."]}